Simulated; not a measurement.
{"formula": "BaCu2Se2", "space_group": "Pnma", "property": "point defect", "of": {"defect": "K on Ba's site"}, "method": {"name": "r²SCAN supercell at one k-point, searched from several starting structures in PBEsol, corrected for its size, and set against HSE06's band edges", "program": "VASP 6.6.1, with our DFT code for the band edges and the permittivity, and pydefect 0.10.1 for the correction", "known_error": "Twenty-four acceptors' levels were 0.26 eV from measured ones on average, and mostly too deep; formation energies were 0.5 eV off for Schottky and Frenkel pairs, nearly all in halides, and a like calculation of neutral oxygen vacancies was 0.8 eV off."}, "notes": ["Charges from +1 to −1 were calculated, in a supercell of 60 atoms whose images lie 9.6 Å apart. There, at one mean-value k-point, away from Γ, VASP relaxed eight defect structures with PBEsol, and then, with r²SCAN, the best at each charge that the defect held. A relaxation stops, often at its first step in the second functional, once it is predicted to gain under 4 meV more in the first or 8 meV in the second, and that gain is counted. One that runs out of steps may have up to 50 meV left. The size correction (after Kumagai and Oba) uses a static permittivity of 15.8 to 17.5 by axis.", "Only the nearest neighbours are listed, so longer bonds may be left out.", "The remaining notes are on the crystal's structure and ground state.", "r²SCAN puts Cu's and Ag's filled d levels too high, so such a compound's gap is typically 0.6 to 1.1 eV too narrow, and can close."], "structure": {"cell": {"a": 9.576, "b": 4.198, "c": 10.783}, "sites": [["Ba", "4c", 0.2414, 0.25, 0.1772], ["Cu", "4c", 0.0555, 0.25, 0.8885], ["Cu", "4c", 0.0783, 0.25, 0.4572], ["Se", "4c", 0.341, 0.25, 0.4608], ["Se", "4c", 0.4788, 0.25, 0.8309]], "relaxed_in": "r²SCAN", "starting_structure": "a measured one from the Crystallography Open Database"}, "values": {"host_band_gap_eV": 1.69, "stable_charges": [0, -1], "transition_levels": [{"charges": "0/-1", "above_valence_band_eV": 0.03, "below_conduction_band_eV": 1.66, "kind": "shallow acceptor"}], "formation_energy_with_fermi_level_at_valence_band_top_eV": {"0": 0.46, "-1": 0.48}, "formation_energy_with_fermi_level_in_mid_gap_eV": -0.36, "growth_for_these_energies": {"favours_the_defect": "most", "chemical_potentials_from_elements_at_0_K_eV": {"K": -2.28, "Ba": -4.3}, "in_equilibrium_with": ["elemental Cu", "solid BaSe from the Materials Project", "solid Cu₃Se₂ from the Materials Project", "solid KCu₂Se₂ from the Materials Project"]}}, "ground_state": {"method": "r²SCAN", "program": "our DFT code", "energy_above_hull_meV_per_atom": 1, "magnetic_order": "none"}, "notes_on_the_results": {"notes": ["Aligned by the mean electrostatic potential, HSE06's valence-band top lies 0.58 eV below r²SCAN's, and its conduction-band bottom 0.12 eV above r²SCAN's, whose gap is 0.98 eV with the supercell's settings. Unless it is said below, a deep level stays put while those edges move, so its depth changes by that edge's shift.", "The level (0/−1) is shallow: no deeper state of its hole was found by a search that began in PBEsol, and a hydrogen-like model with a calculated band mass of 0.51 free-electron masses binds it by roughly 0.025 eV.", "At a charge of −1, it has 7 Se at 3.19 to 3.43 Å and 9 Cu at 3.38 to 3.67 Å, where Ba had 7 Se at 3.20 to 3.41 Å and 9 Cu at 3.40 to 3.66 Å.", "With the Fermi level less than 1.21 eV below the conduction-band bottom its energy is below zero, so it would form until it had pushed the Fermi level back.", "The remaining notes are on the crystal's structure and ground state.", "An estimate puts this formula's other structure higher. It rests on a stored DFT result in our DFT code's r²SCAN+D3, shifted by a fit to the scale of our DFT code's r²SCAN. Only the shift depends on a structure that a learned potential relaxed."]}, "run_times": {"this_property": ["Our DFT code, r²SCAN single point (20 atoms, 24 k-points): 17 s on 4 vCPUs (AMD EPYC).", "Our DFT code, HSE06 single point (20 atoms, 63 k-points): 2.5 min on 32 vCPUs (AMD EPYC).", "Our DFT code, r²SCAN single point with band energies (20 atoms, 63 k-points, bands at 4 k-points): 33 s on 4 vCPUs (AMD EPYC).", "Our DFT code, r²SCAN DFPT Γ-point phonons, permittivity and Born charges with their ground state (20 atoms, 60 k-points, 220-point k-mesh for the density and further k-points of its own for the field's response): 11 min on 16 vCPUs (AMD EPYC).", "pydefect, finite-size charge corrections, 7 runs: 2 to 4 s each on 4 vCPUs (Intel Xeon), summing to 21 s.", "Its runs, timed or not, include those on the perfect crystal, and any on an element, but not those behind its hull of competing phases."]}}